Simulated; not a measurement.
{"formula": "Zr9Co7In14", "space_group": "Fm-3m", "property": "magnetic ground state among collinear orders", "method": {"name": "r²SCAN", "program": "dft", "known_error": "On metals of V to Ni other than oxides and halides in our tests, it told rightly whether a magnet has a net moment or is an antiferromagnet in 82 of 96, made strong magnets' net moments 14% too large on average, and gave moments to 13 of 22 that have no magnetic order. Its competing phases and elements may have used one too. Put on one zero, their energies agreed within 0.13 meV per atom in nine of ten, but about one magnetic run in fifty ended in another state."}, "notes": ["The moments are spins alone, and a site's is that within a sphere whose radius is about 0.4 of its atom's shortest bond.", "A label such as Zr1 counts that element's sites, in the structure's order.", "The polarisation is averaged over about 0.1 eV.", "Moments that are too large can reverse the polarisation's sign, as they do in iron.", "r²SCAN puts the magnetic metals Cr, Fe and Co too low in energy beside many of their compounds, so one that has been made can seem unstable, most of all where that element is among its competing phases.", "In our tests r²SCAN made most magnetic metals' net moments too large, a few by over half. A weak moment can be several times too large, and even a large one may not be real."], "caution": "Some of these results are doubtful; see the notes after them.", "structure": {"cell": {"a": 13.278}, "sites": [["Zr", "4a", 0, 0, 0], ["Zr", "32f", 0.3789, 0.3789, 0.3789], ["Co", "4b", 0.5, 0.5, 0.5], ["Co", "24e", 0.2776, 0, 0], ["In", "8c", 0.25, 0.25, 0.25], ["In", "48h", 0, 0.1707, 0.1707]], "relaxed_in": "r²SCAN", "starting_structure": "a calculated one from the Materials Project"}, "values": {"magnetic_order": "ferromagnetic", "kind_of_order_is_decided_in_this_method": true, "net_moment_μB_per_formula_unit": 2.68, "magnetisation_T": 0.053, "site_moments_μB": {"Zr1": -0.08, "Zr2": -0.03, "Co1": 1.78, "Co2": 0.3}, "spin_polarisation_at_fermi_level_percent": 13, "list_of_orders": [{"order": "parallel spins", "energy_meV_per_magnetic_atom": 0}, {"order": "spins opposed in 2/3 of the Co1–Co1 pairs at 9.39 Å", "energy_meV_per_magnetic_atom": 11.4}, {"order": "spins opposed in half of the Co1–Co1 pairs at 9.39 Å", "energy_meV_per_magnetic_atom": 15.3}, {"order": "no moments", "energy_meV_per_magnetic_atom": 894}]}, "ground_state": {"method": "r²SCAN", "program": "dft", "energy_above_hull_meV_per_atom": 17}, "notes_on_the_results": {"notes": ["By their coarse meshes of k-points, the list's energies can be several meV off.", "This is the lowest state found from 17 collinear starts. The list's distances and energies, per magnetic atom, are from rougher runs with fewer k-points, on the structure relaxed from parallel spins. With the full k-points, and relaxed only where that promised a gain, the best other state lies 9.2 meV per magnetic atom higher. The atoms that count as magnetic here are 1/7 of the Co."]}}